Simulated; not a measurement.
{"formula": "Cs2US2Cl4", "space_group": "C2/m", "property": "refractive index and optical absorption", "method": {"name": "r²SCAN+rVV10 by independent particles, moved to HSE06's gap, without excitons, local fields, phonons or spin–orbit coupling", "program": "dft", "known_error": "In our tests on 54 crystals with direct gaps over 1.2 eV, it missed the refractive index measured below the gap by 3% on average, while Abbe numbers were about a quarter too high, and absorption near the edge was often only half the measured."}, "notes": ["With an empty 5f shell, the real absorption can begin far under HSE06's gap. UO₃'s begins about 1 eV under it (Wei et al., Chem. Sci. 16, 6744, 2025), and uranyl salts absorb from 2.5 eV (Skrodzki et al., Sci. Rep. 8, 11629, 2018), though our HSE06 gives UO₂F₂ a gap of 5.0 eV. If p, d or f levels of uranium form a band edge, spin–orbit coupling mixes them, which can brighten a weak or forbidden transition, though not one that parity forbids, and can shrink the spread between polarisations. r²SCAN+rVV10 misplaces the f levels of uranium, so the transitions from or to them are unreliable.", "The onsets share the error of HSE06's gap. In our three tests on gaps that end in an empty f level, HSE06 without spin–orbit coupling lay 0 to 1.1 eV above the measured optical gap.", "Coordinates of k are in the reciprocal axes of the conventional cell.", "The remaining notes are on the crystal's structure and ground state.", "Where empty 5f levels set the gap, that in r²SCAN+rVV10 can be far narrower than a hybrid functional's, and we haven't tested it against measurement.", "With spin–orbit coupling a gap in r²SCAN+rVV10 is usually too narrow, so it needn't be nearer the real one than the gap without."], "caution": "Some of these results are doubtful; see the notes after them.", "structure": {"cell": {"a": 12.558, "b": 7.398, "c": 5.981, "beta": 90.61}, "sites": [["Cs", "4i", 0.3337, 0, 0.7347], ["U", "2a", 0, 0, 0], ["S", "4i", 0.153, 0, 0.2305], ["Cl", "8j", 0.0853, 0.2535, 0.7595]], "relaxed_in": "r²SCAN+rVV10", "starting_structure": "a calculated one, made by putting other elements into a structure from the Materials Project or the Crystallography Open Database and relaxing it with the learned potential PET-OMat"}, "values": {"refractive_index_at_long_wavelengths": 1.96, "electronic_permittivity": 3.83, "refractive_index_at_589_nm": 2.04, "refractive_index_at_589_nm_by_polarisation": {"at 32° from c": 1.91, "along b": 1.93, "at 33° from a": 2.27}, "birefringence_at_long_wavelengths": 0.297, "birefringence_at_589_nm": 0.351, "abbe_number": 12, "onset_of_direct_absorption_at_1_per_μm_eV": 3.03, "onset_above_band_gap_eV": 0.2, "onset_of_direct_absorption_at_10_per_μm_eV": 3.12, "direct_absorption_at_589_nm_per_μm": 0, "efficiency_of_an_ideal_solar_cell_0.5_μm_thick_by_direct_absorption_percent": 4.6}, "ground_state": {"method": "r²SCAN+rVV10", "program": "dft", "energy_above_hull_meV_per_atom": 103, "magnetic_order": "none"}, "notes_on_the_results": {"notes": ["Every transition is moved up by 1.42 eV, which makes the least direct gap 2.88 eV, as in HSE06. The band gap in HSE06 is 2.83 eV, and without phonons nothing is absorbed between the two.", "The transition across r²SCAN+rVV10's least direct gap, at a point near k = (0.68, 0.04, 0.1), is forbidden or nearly so: its Kane energy 2|p|²/m is under 0.01 eV. No transition at that point up to 3.0 eV higher has a mean Kane energy of 1 eV.", "Some polarisation reaches 1 per μm at 2.91 eV, and at 3.08 eV all of them do, a spread of 0.17 eV. The first polarisation lies at 12° from c and the last at 9° from c, 2° apart. In between, the strongest absorption falls back to 0.92 per μm, at 3.01 eV.", "Up to 10 eV, the mean ε₂, smoothed by 0.1 eV, has 6 peaks, of which the lowest in energy and the most prominent are 1.6 at 3.2 eV, 4.7 at 4.3 eV, 7.4 at 6.3 eV and 3.2 at 7.4 eV.", "Sunlight (AM1.5G) offers 2.9 mA/cm² above the band gap of 2.83 eV, of which a film 500 nm thick on a mirror, with no reflection at its front, absorbs 2.0 by direct transitions. With only the radiative loss of a perfect absorber with that gap, a film's efficiency would be 4.6%.", "Spin–orbit coupling, which is left out, narrows the least direct gap by 0.33 eV, and may move the onsets by as much. The Abbe number would be lower, with the edge so near to blue light. A solar cell's efficiency could be far from this one."]}, "run_times": {"this_property": ["HSE06 single point with band energies (9 atoms, 50 k-points, bands at 6 k-points): 99 s on 16 vCPUs (Intel Xeon).", "r²SCAN+rVV10 single point with independent-particle optics (9 atoms, 72 k-points, 36-point k-mesh for the optics, 97 bands, k·p interpolation between the k-points): 35 s on 4 vCPUs (Intel Xeon).", "r²SCAN+rVV10 single point with independent-particle optics (9 atoms, 72 k-points, 1 k-point for the optics, 27 empty bands): 48 s on 4 vCPUs (Intel Xeon).", "Together these used 32 vCPU-minutes."]}}